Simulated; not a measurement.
{"material": "amorphous SiO₂/largely crystalline HfO₂ with an oxide layer of 75% Ba and 25% Cs", "family": "dipole layers between amorphous silica and largely crystalline hafnia", "design": {"dopant": "Ba", "codopant": "Cs", "share": 25}, "added_cations_1e14_per_cm2": {"Ba": 5.44, "Cs": 1.81}, "method": "Learned potentials made this structure. NEP89 quenched the two films, and PET-MAD relaxed them, and then, with every mass set to 25 u, melted the middle of the stack at 5000 K, held it at 3200 K for 4.5 ps, cooled it to 1400 K in 9 ps and then to 100 K, and relaxed it. r²SCAN at 500 eV (PAW, Γ point, dipole correction) then relaxed it for up to 12 steps, towards 0.12 eV/Å. Atoms tagged 0 stayed where the potentials put them, and those tagged 2 moved as one body. The undoped stacks' and crystalline oxides' values were calculated beforehand in the DFT code, with the same PAW files. A threshold shift is the vacuum step of a blank, which is the same stack with a layer of HfO₂, less this stack's.", "check_against_measurements": "This method missed its check: for six elements, differences between mean shifts were 0.32 V off, where 0.25 was allowed and predicting no change gives 0.44. That supports a large change's direction, and not its size. The other quantities are unchecked. No measured shift was compared for Ba. No measured shift was compared for Cs.", "limits": "There is no silicon channel, gate metal or fixed charge, and the layer was put at the interface by hand. The potentials have no explicit long-range electrostatics. PET-MAD's energies favour large dipoles more than r²SCAN's do, so it probably exaggerates differences between layers. The slab's free faces can set its gap. The melt's height is fixed by an assumed volume for each oxide, which the added thickness mostly repeats.", "note": "This is one small glass. Its step scatters from glass to glass by 0.6 to 1.2 V, depending on the layer, so only the mean of many is a prediction. A state's shares are as the DFT code divides it among the atoms, and another division would give other shares.", "zero_of_the_shifts": "The blank only adds HfO₂ to HfO₂, which should shift nothing, yet its vacuum step lies 0.26 ± 0.05 V from that of the stack with no layer, for an unknown cause. So the zero of these shifts is unsure by about that much, and those from the blank were mostly more negative than the measured ones.", "threshold_shift_of_all_cells_V": {"mean": -1.542, "standard_error": 0.089, "cells": 127, "mean_from_the_stack_with_no_layer": -1.273}, "r2SCAN": {"vacuum_step_hafnia_less_silica_eV": 0.715, "slab_gap_eV": 2.9, "highest_filled_state_shares": {"O": 0.95, "Si": 0.0, "Hf": 0.04, "Cs": 0.0, "Ba": 0.01}, "lowest_empty_state_shares": {"O": 0.64, "Si": 0.28, "Hf": 0.0, "Cs": 0.03, "Ba": 0.05}, "threshold_shift_V": -2.275, "largest_force_left_eV_per_angstrom": 0.277, "dopants": {"Ba": {"effective_coordination_number": 5.25, "oxygen_bond_angstrom": 2.675, "share_of_its_oxygens_on_Si": 0.38, "share_of_its_oxygens_on_Hf": 0.83}, "Cs": {"effective_coordination_number": 5.31, "oxygen_bond_angstrom": 3.08, "share_of_its_oxygens_on_Si": 0.83, "share_of_its_oxygens_on_Hf": 0.42}}, "Si_O_Si_bridges": 43, "oxygens_on_one_Si": 10, "O_O_bonds": 0}, "structure_from_the_learned_potentials": {"cell_angstrom": [10.5, 10.5, 30.0], "elements": "O O Si O O O O Si Si O O Si O O O Si O O Si Si Si O O Si O O O Si O O Si Si O O O O O Si Si O O O Si Si O O Si O O Si O O O O O O O O O Si O Si Si O O O O Si Si O O Si O Hf O Hf O Hf Hf O O Hf Hf O O O O Hf O O O O O O O Hf O Hf O Hf O Hf O O Hf O O Hf O O O Hf O Hf O O O O O Hf O O O Hf O O O O Hf Hf O Hf Hf Hf O O O Hf O O O O O Hf O Cs O Ba Ba Ba Ba O Ba O O Cs O O Ba", "tags": "011101000101001110010010000011001100010010101110111010100001101011110111112211121121222211222112111112122111222222221111121112121221121222211222111111111111111", "positions_angstrom": [[2.293, 9.936, 7.285], [7.777, 0.658, 10.171], [0.041, 1.076, 14.748], [2.91, 5.336, 10.941], [10.026, 10.475, 7.49], [8.366, 7.602, 9.69], [7.614, 9.796, 6.181], [3.198, 8.731, 6.69], [0.568, 2.601, 8.758], [3.601, 1.557, 12.537], [9.346, 1.275, 5.393], [2.585, 0.487, 13.271], [1.461, 1.271, 8.766], [9.196, 4.045, 5.524], [5.659, 3.094, 11.81], [6.872, 6.655, 9.765], [9.825, 8.761, 11.643], [6.15, 9.936, 8.337], [1.002, 10.329, 8.184], [6.985, 4.084, 11.772], [3.392, 6.002, 7.566], [3.493, 7.612, 7.843], [7.096, 4.759, 13.249], [0.441, 7.893, 5.89], [5.853, 1.203, 6.375], [0.282, 7.858, 7.532], [1.754, 5.787, 7.633], [6.083, 5.442, 6.832], [5.786, 7.51, 10.542], [5.185, 0.612, 10.724], [0.398, 6.431, 8.342], [9.341, 2.633, 6.314], [7.154, 5.218, 10.614], [3.619, 2.775, 10.21], [2.081, 8.043, 5.618], [0.166, 2.857, 7.216], [4.703, 9.292, 6.208], [2.962, 4.214, 9.83], [6.062, 10.117, 6.72], [10.09, 9.16, 5.309], [3.281, 4.883, 16.871], [6.029, 2.026, 8.836], [3.788, 5.797, 15.586], [9.2, 10.286, 6.085], [1.609, 10.143, 12.17], [1.423, 3.806, 9.396], [10.474, 10.179, 12.185], [9.614, 5.577, 7.746], [9.982, 1.002, 11.439], [4.517, 2.035, 11.296], [9.643, 2.559, 9.516], [6.267, 6.156, 8.275], [9.874, 10.393, 13.691], [4.55, 5.86, 6.365], [9.628, 2.378, 14.906], [10.116, 6.56, 5.378], [7.469, 5.895, 6.059], [5.995, 3.833, 6.836], [8.076, 2.392, 7.293], [6.291, 0.583, 9.513], [3.374, 9.935, 14.114], [9.087, 5.544, 6.17], [8.834, 1.811, 10.665], [3.85, 4.76, 8.536], [0.444, 9.388, 9.497], [2.752, 6.27, 14.491], [1.485, 1.441, 14.04], [9.857, 8.213, 10.09], [6.465, 2.39, 7.318], [8.169, 2.946, 11.621], [0.338, 6.856, 9.903], [6.651, 5.003, 14.855], [6.694, 4.232, 20.983], [8.442, 8.41, 20.171], [4.886, 0.304, 22.682], [8.378, 1.566, 24.261], [7.351, 3.83, 15.719], [9.955, 0.249, 17.944], [3.076, 5.906, 18.613], [6.624, 2.717, 24.69], [5.286, 1.057, 16.512], [6.34, 7.234, 17.307], [10.124, 4.152, 23.158], [6.998, 9.096, 16.209], [4.885, 5.554, 22.676], [10.131, 0.276, 24.635], [1.374, 0.31, 22.677], [4.88, 6.814, 24.258], [0.239, 0.135, 16.016], [5.477, 8.791, 18.322], [10.134, 7.967, 24.688], [8.381, 8.282, 22.874], [4.883, 8.281, 22.869], [8.166, 1.354, 17.149], [9.907, 5.415, 16.572], [4.879, 1.566, 24.261], [6.704, 9.374, 21.05], [5.295, 5.814, 20.551], [10.098, 9.412, 20.993], [6.546, 0.01, 17.605], [4.478, 7.123, 16.291], [1.376, 1.567, 24.259], [1.399, 10.387, 18.573], [1.375, 3.034, 22.868], [1.377, 6.817, 24.254], [5.387, 0.619, 19.305], [10.117, 8.608, 17.55], [0.424, 3.216, 19.5], [6.634, 0.276, 24.632], [4.878, 3.028, 22.866], [3.127, 5.524, 24.62], [10.131, 9.404, 23.161], [8.374, 5.56, 22.677], [3.126, 4.147, 23.155], [8.375, 3.033, 22.87], [1.369, 5.557, 22.674], [8.216, 9.954, 18.892], [3.712, 4.635, 20.121], [7.104, 6.843, 20.66], [9.155, 3.539, 16.8], [3.056, 9.793, 20.969], [3.128, 7.964, 24.686], [9.936, 4.036, 21.079], [4.865, 9.325, 20.216], [8.116, 7.109, 18.246], [6.629, 5.525, 24.634], [8.81, 4.08, 18.759], [6.628, 7.966, 24.691], [10.412, 6.664, 18.147], [6.634, 9.4, 23.163], [8.386, 0.309, 22.679], [1.264, 0.26, 20.503], [8.434, 5.252, 20.422], [6.627, 4.151, 23.16], [9.781, 6.775, 20.101], [10.126, 2.718, 24.688], [3.128, 0.275, 24.628], [8.38, 6.814, 24.262], [3.127, 2.716, 24.686], [5.466, 5.81, 18.48], [10.014, 1.321, 19.796], [1.38, 8.284, 22.864], [10.124, 5.526, 24.63], [3.131, 9.4, 23.161], [4.084, 7.369, 20.086], [0.972, 4.48, 13.272], [0.184, 2.484, 17.57], [3.878, 2.514, 18.318], [6.809, 1.596, 14.676], [2.725, 9.241, 16.606], [3.31, 7.725, 10.863], [1.972, 2.148, 20.137], [7.562, 1.598, 20.586], [1.229, 4.992, 18.874], [1.838, 7.313, 18.006], [5.58, 8.201, 13.618], [5.035, 4.891, 14.888], [7.11, 6.438, 15.417], [9.181, 8.106, 15.313]]}, "structure_after_r2SCAN": {"cell_angstrom": [10.5, 10.5, 30.0], "elements": "O O Si O O O O Si Si O O Si O O O Si O O Si Si Si O O Si O O O Si O O Si Si O O O O O Si Si O O O Si Si O O Si O O Si O O O O O O O O O Si O Si Si O O O O Si Si O O Si O Hf O Hf O Hf Hf O O Hf Hf O O O O Hf O O O O O O O Hf O Hf O Hf O Hf O O Hf O O Hf O O O Hf O Hf O O O O O Hf O O O Hf O O O O Hf Hf O Hf Hf Hf O O O Hf O O O O O Hf O Cs O Ba Ba Ba Ba O Ba O O Cs O O Ba", "tags": "011101000101001110010010000011001100010010101110111010100001101011110111112211121121222211222112111112122111222222221111121112121221121222211222111111111111111", "positions_angstrom": [[2.293, 9.936, 7.285], [7.879, 0.552, 10.05], [0.474, 0.755, 14.81], [2.948, 5.128, 11.054], [10.026, 10.475, 7.49], [8.403, 7.597, 9.682], [7.614, 9.796, 6.181], [3.198, 8.731, 6.69], [0.568, 2.601, 8.758], [3.716, 1.564, 12.505], [9.346, 1.275, 5.393], [2.923, 0.267, 13.129], [1.461, 1.271, 8.766], [9.196, 4.045, 5.524], [5.695, 3.217, 11.759], [6.947, 6.583, 9.764], [9.946, 8.69, 11.651], [6.15, 9.936, 8.337], [1.002, 10.329, 8.184], [7.131, 4.032, 11.669], [3.392, 6.002, 7.566], [3.493, 7.612, 7.843], [7.507, 4.751, 13.068], [0.441, 7.893, 5.89], [5.853, 1.203, 6.375], [0.282, 7.858, 7.532], [1.754, 5.787, 7.633], [6.083, 5.442, 6.832], [5.914, 7.343, 10.676], [5.356, 0.654, 10.783], [0.398, 6.431, 8.342], [9.341, 2.633, 6.314], [7.325, 5.086, 10.452], [3.689, 2.697, 10.14], [2.081, 8.043, 5.618], [0.166, 2.857, 7.216], [4.703, 9.292, 6.208], [2.997, 4.15, 9.834], [6.062, 10.117, 6.72], [10.09, 9.16, 5.309], [3.84, 4.866, 16.639], [6.029, 2.026, 8.836], [4.442, 5.725, 15.381], [9.2, 10.286, 6.085], [1.792, 10.116, 12.06], [1.456, 3.78, 9.37], [10.666, 10.082, 12.148], [9.614, 5.577, 7.746], [10.011, 0.892, 11.492], [4.626, 2.07, 11.271], [9.671, 2.513, 9.538], [6.267, 6.156, 8.275], [10.224, 10.207, 13.713], [4.55, 5.86, 6.365], [10.165, 2.122, 14.91], [10.116, 6.56, 5.378], [7.469, 5.895, 6.059], [5.995, 3.833, 6.836], [8.076, 2.392, 7.293], [6.348, 0.576, 9.498], [3.855, 9.596, 13.635], [9.087, 5.544, 6.17], [8.902, 1.676, 10.643], [3.85, 4.76, 8.536], [0.42, 9.401, 9.486], [3.507, 6.12, 14.135], [1.994, 1.004, 14.262], [9.902, 8.186, 10.082], [6.465, 2.39, 7.318], [8.151, 2.737, 11.596], [0.348, 6.826, 9.893], [7.266, 4.962, 14.707], [7.374, 4.026, 20.862], [9.188, 8.217, 19.823], [5.616, 0.055, 22.565], [9.108, 1.317, 24.144], [8.076, 3.825, 15.517], [10.617, 0.077, 18.011], [3.835, 5.816, 18.451], [7.354, 2.468, 24.572], [5.815, 0.887, 16.349], [6.905, 7.189, 17.123], [10.854, 3.902, 23.041], [7.662, 9.069, 16.107], [5.615, 5.304, 22.559], [10.861, 0.026, 24.518], [2.104, 0.06, 22.56], [5.61, 6.564, 24.141], [0.574, -0.253, 16.041], [5.997, 8.723, 18.122], [10.864, 7.717, 24.57], [9.111, 8.033, 22.757], [5.613, 8.031, 22.752], [8.667, 1.427, 17.134], [10.594, 5.25, 16.522], [5.609, 1.317, 24.144], [7.432, 9.127, 20.886], [6.008, 5.633, 20.444], [10.821, 9.216, 20.801], [7.154, -0.033, 17.492], [5.092, 7.105, 15.981], [2.106, 1.317, 24.142], [2.118, 10.281, 18.449], [2.105, 2.784, 22.751], [2.107, 6.568, 24.137], [6.036, 0.502, 19.211], [10.67, 8.46, 18.05], [1.155, 3.031, 19.415], [7.364, 0.026, 24.515], [5.608, 2.778, 22.749], [3.857, 5.275, 24.503], [10.861, 9.154, 23.044], [9.104, 5.31, 22.56], [3.856, 3.898, 23.038], [9.105, 2.783, 22.753], [2.099, 5.308, 22.557], [8.768, 9.942, 18.784], [4.464, 4.47, 19.919], [7.833, 6.625, 20.429], [9.748, 3.352, 16.794], [3.767, 9.585, 20.848], [3.858, 7.715, 24.569], [10.702, 3.835, 20.978], [5.582, 9.17, 20.107], [8.662, 7.023, 17.985], [7.359, 5.275, 24.517], [9.484, 3.91, 18.709], [7.358, 7.716, 24.574], [11.231, 6.4, 18.111], [7.364, 9.15, 23.046], [9.116, 0.059, 22.562], [1.998, 0.053, 20.424], [9.142, 5.027, 20.411], [7.357, 3.902, 23.043], [10.438, 6.52, 19.951], [10.856, 2.468, 24.57], [3.858, 0.025, 24.511], [9.11, 6.564, 24.145], [3.857, 2.466, 24.569], [6.035, 5.733, 18.255], [10.728, 1.185, 19.77], [2.11, 8.034, 22.747], [10.854, 5.276, 24.513], [3.861, 9.15, 23.044], [4.814, 7.204, 19.982], [1.652, 4.054, 13.624], [0.853, 2.326, 17.473], [4.539, 2.386, 18.259], [7.474, 1.579, 14.593], [3.627, 9.281, 16.518], [3.591, 7.321, 11.884], [2.696, 1.975, 20.044], [8.233, 1.384, 20.536], [1.981, 4.852, 18.801], [2.558, 7.18, 17.736], [6.658, 8.501, 13.308], [5.669, 4.732, 14.842], [7.688, 6.426, 15.207], [9.849, 7.902, 15.569]]}, "run_times": ["melt and quench of 2 cells with the learned potential PET-MAD, 64 runs (159 atoms): 1,975 to 6,452 s each on 4 vCPUs (AMD EPYC, Intel Xeon).", "r²SCAN relaxation, 127 runs (159 atoms): 155 to 1,009 s each on 16 vCPUs (AMD EPYC, Intel Xeon).", "HSE06 single point, 4 runs (159 atoms): 439 to 896 s each on 16 vCPUs (AMD EPYC, Intel Xeon).", "r²SCAN relaxation (159 atoms): 468 s on 16 vCPUs (AMD EPYC)."]}